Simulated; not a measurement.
{"formula": "Ag(VO)2(PO4)2", "space_group": "P2_1/c", "property": "magnetic ordering temperature, exchange couplings and magnons", "method": {"name": "r²SCAN+U (U = 1 eV on V) fit to collinear orders' energies, with a classical Monte Carlo", "program": "The DFT code and UppASD 6.0.2", "known_error": "On oxides and fluorides with a U it was mostly too low, and came within a quarter of the measured ordering temperature for 7 of 9 in our first test but only 1 of 11 in a second, where it gave 0.1 to 2 times the measured one, and it was far too high for a ferromagnetic iodide."}, "notes": ["These values belong to the calculated collinear order, which may well not be the real one, and another order would have others.", "The couplings are from the energies of collinear orders, with the relaxed crystal held. 13 runs were made, in cells of up to 120 atoms. The k-meshes have 18 to 30 points.", "The Curie–Weiss temperature is much rougher than an ordering temperature, and can have the wrong sign where couplings compete.", "A coupling's neighbours are the number of such pairs that an atom of its first site has, on average.", "With the same couplings, quantum spins S would have mean-field and Curie–Weiss temperatures (S + 1)/S times as large as these classical ones.", "With a U the couplings and magnons may still be too strong. Classical spins order too low, which can hide that in the temperature.", "An element's sites are numbered as they come in the structure.", "The remaining notes are on the crystal's structure and ground state.", "r²SCAN+U can choose the wrong magnetic order, or give one to a crystal that really has none.", "A U can give moments to a compound with one d electron that really has none, as it does the metal SrVO₃, and VO₂, whose ions really pair."], "caution": "Some of these results are doubtful; see the notes after them.", "values": {"neel_temperature_K": 2.1, "mean_field_temperature_K": 9.9, "curie_weiss_temperature_K": -8.9, "model_keeps_the_order": null, "magnon_bandwidth_meV": null, "mean_spins_with_what_they_induce_μB": {"V1": 1.0}, "chief_couplings": [{"pair": "V1–V1", "distance_Å": 3.54, "neighbours": 1, "spins": "parallel", "J_meV": 0.08}, {"pair": "V1–V1", "distance_Å": 5.25, "neighbours": 2, "spins": "opposed", "J_meV": -1.22}, {"pair": "V1–V1", "distance_Å": 7.46, "neighbours": 1, "spins": "parallel", "J_meV": 0.03}, {"pair": "V1–V1", "distance_Å": 7.52, "neighbours": 2, "spins": "half opposed", "J_meV": 0.02}]}, "structure": {"cell": {"a": 5.253, "b": 8.12, "c": 16.939, "beta": 92.33}, "sites": [["Ag", "4e", 0.0581, 0.2174, 0.1823], ["V", "4e", 0.1472, 0.6334, 0.5708], ["V", "4e", 0.4636, 0.0329, 0.3514], ["P", "4e", 0.3518, 0.0774, 0.8167], ["P", "4e", 0.3682, 0.235, 0.516], ["O", "4e", 0.1109, 0.0322, 0.8595], ["O", "4e", 0.138, 0.1462, 0.0124], ["O", "4e", 0.1859, 0.6887, 0.1101], ["O", "4e", 0.2298, 0.5764, 0.8203], ["O", "4e", 0.3219, 0.5055, 0.2344], ["O", "4e", 0.3414, 0.1104, 0.4469], ["O", "4e", 0.3473, 0.1359, 0.5937], ["O", "4e", 0.353, 0.2347, 0.3014], ["O", "4e", 0.3813, 0.6737, 0.4855], ["O", "4e", 0.4041, 0.5195, 0.6408]], "relaxed_in": "r²SCAN+U (U = 1 eV on V)", "starting_structure": "a measured one from the Crystallography Open Database"}, "ground_state": {"method": "r²SCAN+U", "program": "dft", "energy_above_hull_meV_per_atom": 0, "magnetic_order": "antiferromagnetic"}, "notes_on_the_results": {"notes": ["They are fitted to E = −Σ J e·e over pairs of unit vectors, so a positive J favours parallel spins. There are 6 couplings, out to 7.5 Å, which take in those of longer bonds. Of the couplings, 2 are too small to tell from none, and taken as none. The fit has no separate term for one bond within that reach. The fit misses the energies by 0.01 meV per spin, where those energies span 2.6 meV per spin.", "All of one atom's couplings add up to: V1 +2.55 meV. In such a sum each counts as positive where it favours this order. In the model, parallel spins lie 2.4 meV per spin above this order, with the structure held.", "Cooled in UppASD, the model ends in a spiral or canted state, 0.01 meV per spin below this order. That gain is 0.5% of the cooled state's energy. In that state the V1–V1 pairs at 7.52 Å that are opposed in this order have a mean cosine of +0.50, and the V1–V1 pairs at 7.52 Å that are parallel in this order have a mean cosine of +0.50. The gain is under twice what the fit misses its own energies by, so it doesn't show which state is really lower.", "In a classical Monte Carlo (UppASD) the cooled state orders at 2.1 K, against 9.9 K in mean field. That state isn't the collinear order that was calculated, but is nearly level with it and has no net moment either, so its temperatures are taken for the crystal's. In one direction its order has next to no stiffness, since its layers or chains are hardly coupled or since couplings cancel, and a lone layer or chain of such spins never quite orders. So the Monte Carlo's figure is only an estimate: the temperature at which the order spreads across the finite sample that was simulated, or across one of its layers. Whether and where the real crystal orders would depend on its anisotropy and on quantum fluctuations, which are left out."]}, "run_times": {"this_property": ["r²SCAN+U single point, 13 runs (spin-polarised): from 53 s (60 atoms, 30 k-points) to 4.9 min (120 atoms, 20 k-points) on 16 vCPUs (AMD EPYC), summing to 31 min.", "UppASD, classical Heisenberg Monte Carlo temperature scan with the model's ground state (8 spins and 24 couplings per cell, supercells of some thousands of spins): 61 s on 16 vCPUs (AMD EPYC).", "Together these used 8.6 vCPU-hours."]}}